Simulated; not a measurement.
{"formula": "Nb3Si2", "space_group": "P4/mbm", "property": "optical response and colour of a metal", "method": {"name": "r²SCAN", "program": "dft", "known_error": "In our tests on 21 metals, its reflectance near 633 nm missed the measured one by 4 percentage points in the median, but by 19 to 28 in copper, TiN and AuAl₂, and in an earlier test by 38 in VN."}, "notes": ["The spectrum is that of independent particles, without local fields or spin–orbit coupling. The free electrons' damping isn't calculated, but taken as 0.1 eV. The transitions between bands are smeared by 0.1 eV, and their lifetimes, which would smooth peaks and dips, are left out.", "A reflectance is a flat surface's at normal incidence, and the colour is that of its mirror reflection in daylight. They and ε are means over polarisations. The film is free-standing and has that mean ε, and the sunlight is AM1.5G. The sphere is far smaller than the wavelength, and a value for a range is a mean over photon energy.", "The lowest plasmon is taken as the first energy at which ε₁ rises through zero with an ε₂ under 2, or under 5 if that zero is sharp. The strongest peak of energy loss can lie far higher. Over 8 eV ε₁ often grazes zero, so the plasmon can be many eV wide, and another zero could have counted. Its energy hasn't been tested against measurement."], "values": {"unscreened_plasma_energy_of_free_electrons_eV": 4.07, "least_unscreened_plasma_energy_over_polarisations_eV": 3.04, "polarisation_of_plasmon_and_onset": "across c", "lowest_plasmon_eV": 20.56, "interband_onset_eV": null, "reflectance_percent": {"450 nm": 47, "550 nm": 51, "633 nm": 55, "650 nm": 55}, "permittivity_at_633_nm": {"ε1": -0.01, "ε2": 22}, "interband_ε2": {"0.5 eV": 62, "0.75 eV": 41, "1 eV": 40, "1.25 eV": 30, "1.5 eV": 29, "2 eV": 21, "3 eV": 16, "5 eV": 10}, "plasmonic_quality_−ε1/ε2_at_633_nm": 0.0, "colour_CIELAB": {"L*": 77, "a*": 2, "b*": 4, "C*": 5}, "sunlight_absorbed_by_an_opaque_piece_percent": 43, "daylight_through_a_10_nm_film_percent": 24, "width_of_hyperbolic_range_eV": 0.0, "absorption_of_a_small_sphere_in_water_um2_per_um3": {"400 to 700 nm": 13, "700 to 1350 nm": 4.7}, "mean_interband_ε2_from_800_to_2500_nm": 39}, "structure": {"cell": {"a": 6.732, "c": 3.503}, "sites": [["Nb", "2a", 0, 0, 0], ["Nb", "4h", 0.1718, 0.6718, 0.5], ["Si", "4g", 0.3729, 0.8729, 0]], "relaxed_in": "r²SCAN", "starting_structure": "a calculated one from the Materials Project"}, "ground_state": {"method": "r²SCAN", "program": "dft", "energy_above_hull_meV_per_atom": 16, "magnetic_order": "none"}, "notes_on_the_results": {"notes": ["The free electrons' plasma energy is 4.07 eV (4.5 across c and 3.0 along c). The plasmon is given for light polarised across c, where the crystal conducts best. That polarisation's ε₁ first rises through zero at 1.26 eV, but with an ε₂ of 28 that is too damped to count as a plasmon. The lowest zero that is sharp, or has little loss, is the plasmon at 20.56 eV.", "Up to 8 eV, the mean ε₂ of the transitions between bands has a local peak of 12 at 7.1 eV. For light polarised across c, the ε₂ of the transitions between bands is already over 1 at 0.3 eV, the lowest energy that is looked at, so no onset is given. A clear window, in which it stays under 1 just above the plasmon, is looked for only where the plasmon lies under 5 eV.", "At 633 nm, by axis, ε is −0.11 + 22i across c and 0.18 + 22i along c.", "The absorption of a small sphere of it in water has no strong, clear peak between 0.5 and 5 eV, but rises to 48 μm² per μm³ by 5 eV. The sphere's plasmon needs ε₁ near −3.5 and a small ε₂.", "From 5.08 eV to 5.97 eV, ε₁ is negative for one polarisation and positive for another, and that is the widest of several such stretches. But to count as hyperbolic it has to be larger in size than ε₂ in both, and no such range is 0.05 eV wide. Within that stretch it comes nearest at 5.84 eV, where ε is 1.3 + 11i across c and −1.5 + 13i along c."]}, "run_times": {"this_property": ["r²SCAN single point with independent-particle optics (10 atoms, 384 k-points, 79 empty bands): 36 min on 4 vCPUs (AMD EPYC)."]}}